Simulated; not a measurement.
{"step": "CH3CCCCH* → CH2CCCCH* + H*", "face": "Mo(110)", "about": "Part of a network of reactions for the thermal atomic layer deposition of Mo on itself. The slab was cut from the crystal at rev-vdW-DF2's lattice (a = 3.149 Å), and is 6.7 Å thick, with its lowest 50% of atoms held. In rev-vdW-DF2's tests of this slab with Cl, CO and an adatom, a finer k-mesh than the energies' moved an energy of adsorption by up to 0.03 eV (1.5%), a wider cell (where the site was the same) by 0.02 eV (0.8%), and more held layers by 0.02 eV (0.9%), where the percentages are of those energies' mean size. ", "method": "Plane-wave PAW DFT in our DFT code. rev-vdW-DF2 made the structures and vibrations, from starts that learned potentials proposed, and r²SCAN+rVV10, optB88-vdW and RPBE are single points on those structures. optB88-vdW is close kin to rev-vdW-DF2, so their agreement shows little, and RPBE has no dispersion, so it binds large fragments too weakly. A star marks what is adsorbed. Each fragment is alone in its cell on a clean face, where a film that grows is crowded and rough. Energies are electronic, with no zero-point energy unless they say so. The slab is Mo64, with its lowest 32 atoms held, in a cell of 1.12 nm² by 22.5 Å, with a dipole correction. Its k-mesh is 2×2 shifted for structures and 3×3 for energies, which are extrapolated from a Gaussian smearing of 0.2 eV. Each energy had a search for lower electronic states. rev-vdW-DF2's also tested for a magnet, and the other methods have spin only where it found one. Wavenumbers are with the slab held still, so by the reduced mass the stretch of a bond to one of its atoms is too low, by up to about half where that atom is much the lighter. Reactants and products are each at their lowest found, and apart, from runs that aren't among those timed here. Free molecules and solids were relaxed in rev-vdW-DF2 too, in cells and meshes of their own, and each method has one cutoff for them and the slab. Atoms count as bonded within 1.22 times the sum of their covalent radii plus 0.1 Å, and hollows of different stacking aren't told apart.", "search": "The learned potential PET-MAD began 18 scans and 40 guesses with the bonds half made, and refined the lowest, which it also tried at 24 other places. Another learned potential climbed from 32 copies of the lowest tops. DFT tried 1 of the lowest paths, and a lower one may exist. Moves between sites and conformers are taken to be faster than the step. One calculator jumped between all these structures, which is the likely cause of any warning on its trajectory's energy.", "known_errors": ["Against 15 barriers of small molecules on Ru, Rh, Ir and NiAl, derived from measurements (three are those of functionals that match molecular beams, one of them RPBE), the mean absolute error was 0.41 eV (46% of the mean size) in rev-vdW-DF2, 0.50 (55%) in r²SCAN+rVV10, 0.35 (39%) in optB88-vdW and 0.16 (18%) in RPBE. On average rev-vdW-DF2 put the 7 from the gas 0.56 eV (77%) too low, the 5 splittings on the surface 0.29 eV (31%) too low and the 3 recombinations 0.28 eV (22%) too high. In rev-vdW-DF2, 29 differences between them of over 0.2 eV (0.87 on average) were 58% off, and 86% had the right sign. So rev-vdW-DF2 missed our pass mark (0.2 eV and 25%, with differences under 50% off and 85% right in sign). RPBE met it. Trends between faces are barely tested. No measured case had a halogen, a precursor or a large ligand, or was on Mo or a silicide.", "A random 162 steps were searched again on PET-MAD alone, about three times as hard and from another seed. In rev-vdW-DF2 its top was over 0.1 eV lower (about 14% of a typical barrier) in 24, and that much higher in 11. Only 10 of the lower ones were converged saddles that lead to the products, and those were at most 0.5 eV lower.", "As a test of the program alone, VASP made r²SCAN+rVV10 single points on the same structures for 1099 steps of smaller fragments without spin. Its barriers differed from our DFT code's by a mean 0.004 eV (0.6% of their mean size), and by at most 0.03."], "outcome": "The top is a saddle that was converged on DFT's forces, with a negative curvature along its mode. DFT relaxations from its two sides gave the structures before and after it. Those could stop at 0.05 eV/Å, so either may be a shelf and no true minimum.", "top_above_the_reactants_eV": {"rev-vdW-DF2": 0.62, "r²SCAN+rVV10": 0.64, "optB88-vdW": 0.69, "RPBE": 0.73, "range": "0.11 eV, 16% of their mean size (0.07 eV without RPBE)"}, "top_above_the_free_molecule_eV": {"rev-vdW-DF2": -5.02, "r²SCAN+rVV10": -5.5, "optB88-vdW": -4.65, "RPBE": -3.46, "range": "2.04 eV, 44% of their mean size (0.85 eV without RPBE)", "signs": "agree"}, "reaction_energy_eV": {"rev-vdW-DF2": 0.05, "r²SCAN+rVV10": 0.02, "optB88-vdW": 0.07, "RPBE": 0.15, "range": "0.13 eV, of values near zero (0.05 eV without RPBE)", "signs": "too near zero to tell"}, "rates": {"about": "By transition-state theory, at kT/h over the highest in free energy of the top and the two sides, with no tunnelling, diffusion or count of equivalent paths. Where two fragments meet, a constant is per site, and is to be multiplied by both coverages. The adsorbate's atoms vibrate harmonically on a rigid slab, with imaginary modes and those under 50 cm⁻¹ raised to that, which understates the entropy of what is loosely bound.", "°C": [200, 300, 400], "forward": {"rev-vdW-DF2_zero_point_change_to_the_top_eV": -0.16, "rev-vdW-DF2_prefactor_over_the_top_at_300_°C_per_s": "4.0e+12", "log10_rate_constant_per_s": {"rev-vdW-DF2": [7.6, 8.5, 9.2], "r²SCAN+rVV10": [7.3, 8.3, 9.0], "optB88-vdW": [6.9, 7.9, 8.7], "RPBE": [6.4, 7.6, 8.4], "range": [1.2, 0.9, 0.8], "range_without_RPBE": [0.7, 0.6, 0.5]}}, "backward": {"rev-vdW-DF2_zero_point_change_to_the_top_eV": -0.01, "rev-vdW-DF2_prefactor_over_the_top_at_300_°C_per_s": "7.6e+12", "log10_rate_constant_per_s": {"rev-vdW-DF2": [6.8, 7.9, 8.6], "r²SCAN+rVV10": [6.2, 7.4, 8.3], "optB88-vdW": [6.3, 7.5, 8.3], "RPBE": [6.7, 7.8, 8.6], "range": [0.6, 0.5, 0.3], "range_without_RPBE": [0.6, 0.5, 0.3]}}, "from_the_gas": {"about": "Of an ideal gas that is trapped at every collision, and then either leaves or takes this step, on 15 sites a nm².", "collisions_per_site_and_s_at_10_Pa": [10000.0, 9200.0, 8500.0], "log10_chance_per_collision": {"rev-vdW-DF2": [0.0, 0.0, 0.0], "r²SCAN+rVV10": [0.0, 0.0, 0.0], "optB88-vdW": [0.0, 0.0, 0.0], "RPBE": [0.0, 0.0, 0.0], "range": [0.0, 0.0, 0.0], "range_without_RPBE": [0.0, 0.0, 0.0]}}}, "in_rev-vdW-DF2": {"apart": {"CH3CCCCH*": "C to 3 Mo (×4)", "CH2CCCCH*": "C to 3 Mo (×4); C to 1 Mo", "H*": "H to 3 Mo"}, "along_the_path": {"before": {"eV_against_the_top_on_the_structures_mesh": -0.63, "parting_C6–H9_Å": 1.1, "bonded": "C to 3 Mo (×4)"}, "top": {"eV_against_the_top_on_the_structures_mesh": 0.0, "parting_C6–H9_Å": 1.58, "bonded": "C to 3 Mo (×4); C to 1 Mo; H to 1 Mo"}, "after": {"eV_against_the_top_on_the_structures_mesh": -0.51, "parting_C6–H9_Å": 2.56, "bonded": "C to 3 Mo (×3); C to 2 Mo; C to 1 Mo; H to 3 Mo"}}, "at_the_top": {"bonds_to_the_slab_Å": {"C1–Mo(s)": [2.19, 2.29, 2.29], "C3–Mo(s)": [2.21, 2.21, 2.38], "C4–Mo(s)": [2.23, 2.26, 2.48], "C5–Mo(s)": [2.18, 2.24, 2.5], "C6–Mo(s)": [2.37], "H9–Mo(s)": [1.83]}, "own_bonds_Å": {"C1–H2": 1.1, "C1–C3": 1.43, "C3–C4": 1.41, "C4–C5": 1.41, "C5–C6": 1.45, "C6–H7": 1.09, "C6–H8": 1.1}, "bader_charge_e": -2.07, "bader_charges_e": {"C1": -0.59, "H2": 0.07, "C3": -0.47, "C4": -0.46, "C5": -0.46, "C6": -0.1, "H7": 0.05, "H8": 0.04, "H9": -0.17}, "work_function_eV": {"clean": 4.84, "with_it": 4.4}, "d_band_centre_of_the_bonded_atoms_when_clean_eV": -0.21, "largest_move_of_a_slab_atom_Å": 0.14, "wavenumbers_cm-1": "1002i 154 257 261 290 301 363 378 418 425 451 493 549 695 730 830 965 1006 1034 1054 1235 1392 1434 1629 2949 2974 3061", "structure_Å": "C1 0.00 0.00 1.58; H2 -0.52 0.17 2.54; C3 1.07 -0.95 1.55; C4 1.12 -2.36 1.60; C5 1.97 -3.48 1.63; C6 3.09 -3.94 2.43; H7 2.98 -4.92 2.89; H8 3.58 -3.19 3.07; H9 4.42 -4.19 1.63; Mo(s) -0.40 -1.69 0.08; Mo(s) -1.24 0.96 0.05; Mo(s) 1.51 0.88 0.10; Mo(s) 2.54 -1.63 0.04; Mo(s) 0.63 -4.26 0.09; Mo(s) 3.43 -4.24 0.10"}}, "notes": ["No barrier was sought between the gas and its adsorbed state."], "run_times": ["a search for a fragment's poses with the learned potential PET-MAD (73 atoms): 282 s on 16 vCPUs (AMD EPYC).", "a search for a step's saddles with the learned potential PET-MAD (73 atoms): 281 s on 16 vCPUs (Intel Xeon).", "rev-vdW-DF2 search for a saddle and its ends in our DFT code, with the learned potential PET-MAD choosing the steps (73 atoms): 436 s on 16 vCPUs (AMD EPYC).", "rev-vdW-DF2 relaxation of a slab in our DFT code (64 atoms): 29 s on 16 vCPUs (AMD EPYC).", "rev-vdW-DF2 single point on a slab in our DFT code, with a search for lower electronic states, 3 runs (64 to 73 atoms): 19 to 362 s each on 16 vCPUs (AMD EPYC).", "r²SCAN+rVV10 single point on a slab in our DFT code, with a search for lower electronic states, 2 runs (64 to 73 atoms): 123 to 131 s each on 16 vCPUs (AMD EPYC).", "optB88-vdW single point on a slab in our DFT code, with a search for lower electronic states, 2 runs (64 to 73 atoms): 37 to 47 s each on 16 vCPUs (AMD EPYC).", "RPBE single point on a slab in our DFT code, with a search for lower electronic states, 2 runs (64 to 73 atoms): 32 to 35 s each on 16 vCPUs (AMD EPYC).", "searches for saddles and their ends with a learned potential, and not DFT (73 atoms): 5 s on one shared H100.", "rev-vdW-DF2 force constants of an adsorbate by finite differences in our DFT code, 2 runs (73 atoms): 338 to 1,449 s each on 16 vCPUs (AMD EPYC, Intel Xeon)."]}